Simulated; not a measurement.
{"formula": "Tm6CoBi2", "space_group": "P-62m", "property": "magnetic moments under pressure", "method": {"name": "r²SCAN+rVV10, from cells of slightly less and more volume with the shape and atoms relaxed, at 0 K", "program": "our DFT code", "known_error": "In our tests of r²SCAN on three strongly magnetic metals, the net moment's fall with pressure was within 12% of the measured one in two of them, but three times too small in YFe₂, and in 29 crystals whose d ln m/d ln V was 1 or more, another meta-GGA found no magnetic order in half, and typically differed by a factor of two in the rest; none of those tests used our PAW files with 4f in the core."}, "notes": ["The values leave out spin–orbit coupling.", "The remaining notes are on the crystal's structure and ground state.", "Tm is calculated as trivalent, with its 4f electrons held in the core, so their moment and levels are left out. Its PAW file is pslibrary's, regenerated with an added f projector that was set by agreement with VASP.", "r²SCAN puts the magnetic metals Cr, Fe and Co too low in energy beside many of their compounds, so one that has been made can seem unstable, most of all where that element is among its competing phases.", "The ground state's values with spin–orbit coupling are our DFT code's without it, plus the changes that VASP finds in r²SCAN, since our DFT code can't add it with our PAW files that hold 4f electrons in the core.", "r²SCAN+rVV10 can give a metal moments that are too large, or that the real one lacks, and can choose the wrong order."], "values": {"log_moment_slope_with_log_volume": 0.68, "hydrostatic_bulk_modulus_GPa": 66.6}, "structure": {"cell": {"a": 8.149, "c": 4.06}, "sites": [["Tm", "3f", 0.3906, 0, 0], ["Tm", "3g", 0.766, 0, 0.5], ["Co", "1a", 0, 0, 0], ["Bi", "2d", "1/3", "2/3", 0.5]], "relaxed_in": "r²SCAN+rVV10", "starting_structure": "a calculated one from the Materials Project"}, "ground_state": {"method": "r²SCAN+rVV10", "program": "our DFT code", "energy_above_hull_meV_per_atom": 8, "magnetic_order_without_4f_moments": "ferromagnetic"}, "notes_on_the_results": {"notes": ["With 2% less and more volume (steps of 0.02 in ln V), and the shape and atoms relaxed, in the same magnetic order, the pressure changes by +1.38 and −1.28 GPa, which is a bulk modulus of 66.6 GPa. Each 1% of volume changes a by 0.30% and c by 0.41%.", "The integral of the spin density's size, which is 0.47 μB per atom, changes by −1.40% when squeezed and by +1.33% when stretched, so d ln m/d ln V is 0.68. The net moment changes by −0.017 and +0.016 μB per formula unit.", "The remaining notes are on the crystal's structure and ground state.", "Its lanthanide's own metal may have a lower magnetic order or stacking than we have counted, which could raise the energy above the hull slightly."]}, "run_times": {"this_property": ["Our DFT code, r²SCAN+rVV10 relaxation in a fixed cell, 5 runs (9 atoms, 432 k-points, spin-polarised): from 43 s to 76 s (both of those: 2 steps) on 16 vCPUs (AMD EPYC), summing to 5.3 min."]}}